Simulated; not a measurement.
{"formula": "Cs2NaFe(CN)6", "space_group": "P2_1/c", "property": "electric field gradients and quadrupole couplings", "method": {"name": "r²SCAN", "program": "dft", "known_error": "In our tests on 74 crystals, none a known magnet or with a U, 83 quadrupole couplings lay typically 10% from the measured ones, but small ones can be far off, and in four salts with nearly degenerate d orbitals Fe's Mössbauer splittings were mostly 1.6 to 3 times too large."}, "notes": ["The gradients are for atoms at rest. Vzz is the tensor's principal value of largest size. A coupling is the size of eQVzz/h, for the isotope's tabulated quadrupole moment Q (Stone, IAEA, INDC(NDS)-0833, 2021). A site's number counts its element's sites in the structure's order.", "The gradients are those of the magnetic state, whose order, uneven filling of the orbitals or slight distortion can give a site a gradient or an asymmetry that the structure's symmetry forbids. Where it makes a site's atoms differ, the largest is given. An NQR line leaves out the hyperfine field of that order, which would split it.", "The remaining notes are on the crystal's structure and ground state.", "r²SCAN can choose the wrong magnetic order, or give one to a crystal that really has none."], "caution": "Some of these results are doubtful; see the notes after them.", "structure": {"cell": {"a": 7.544, "b": 7.745, "c": 13.24, "beta": 125.59}, "sites": [["Cs", "4e", 0.2643, 0.0481, 0.7499], ["Na", "2a", 0, 0, 0], ["Fe", "2d", 0.5, 0, 0.5], ["C", "4e", 0.2756, 0.014, 0.3259], ["C", "4e", 0.3236, 0.644, 0.0258], ["C", "4e", 0.3764, 0.1969, 0.5249], ["N", "4e", 0.139, 0.0229, 0.2198], ["N", "4e", 0.2174, 0.7325, 0.0419], ["N", "4e", 0.3061, 0.1825, 0.0428]], "relaxed_in": "r²SCAN", "starting_structure": "a measured one from the Crystallography Open Database"}, "values": {"sites": {"Cs": {"Vzz_1e21_V_per_m2": -2.36, "asymmetry": 0.45, "isotope": "133Cs", "quadrupole_coupling_size_MHz": 0.195, "highest_NQR_line_MHz": 0.041}, "Na": {"Vzz_1e21_V_per_m2": -0.166, "asymmetry": 0.88, "Vzz_axis": "towards a neighbouring N", "isotope": "23Na", "quadrupole_coupling_size_MHz": 0.416, "highest_NQR_line_MHz": 0.233}, "Fe": {"Vzz_1e21_V_per_m2": 12.2, "asymmetry": 0.1}, "C1": {"Vzz_1e21_V_per_m2": -5.74, "asymmetry": 0.02}, "C2": {"Vzz_1e21_V_per_m2": -5.73, "asymmetry": 0.01}, "C3": {"Vzz_1e21_V_per_m2": -5.75, "asymmetry": 0.0}, "N1": {"Vzz_1e21_V_per_m2": -7.79, "asymmetry": 0.17, "isotope": "14N", "quadrupole_coupling_size_MHz": 3.85, "highest_NQR_line_MHz": 3.05}, "N2": {"Vzz_1e21_V_per_m2": -7.82, "asymmetry": 0.12, "isotope": "14N", "quadrupole_coupling_size_MHz": 3.87, "highest_NQR_line_MHz": 3.02}, "N3": {"Vzz_1e21_V_per_m2": -7.75, "asymmetry": 0.12, "isotope": "14N", "quadrupole_coupling_size_MHz": 3.83, "highest_NQR_line_MHz": 2.99}}}, "ground_state": {"method": "r²SCAN", "program": "dft", "energy_above_hull_meV_per_atom": 95, "magnetic_order": "ferromagnetic", "kind_of_order_is_decided_in_this_method": false}, "notes_on_the_results": {"notes": ["Where the asymmetry is near 1, Vzz's sign and axis say little.", "The remaining notes are on the crystal's structure and ground state.", "The magnetic order is undecided, since the lowest states are too close to rank with confidence. The spins lie 7.5 Å or more apart and hardly couple, so they would be paramagnetic at all but the lowest temperatures.", "The gap depends on the order: in r²SCAN and on the same k-points, another state, with opposed spins and no net moment, has a gap that is 0.05 eV wider.", "Without a U, the gap in r²SCAN of a compound with moments on an open d shell can be several times too narrow."]}, "run_times": {"this_property": ["r²SCAN single point with electric field gradients (32 atoms, 72 k-points, spin-polarised): 61 s on 16 vCPUs (Intel Xeon)."]}}